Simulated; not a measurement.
{"formula": "CsPbTaO4", "space_group": "P2_1/m", "property": "electric field gradients and quadrupole couplings", "method": {"name": "r²SCAN+rVV10", "program": "dft", "known_error": "In our tests on 74 crystals, 83 quadrupole couplings of various elements lay typically 10% from the measured ones, and within 25% four times in five, though small ones can be far off."}, "notes": ["The gradients are for atoms at rest. Vzz is the tensor's principal value of largest size. A coupling is the size of eQVzz/h, for the isotope's tabulated quadrupole moment Q (Stone, IAEA, INDC(NDS)-0833, 2021). A site's number counts its element's sites in the structure's order.", "Spin–orbit coupling is left out, which can move the gradients at and beside Pb and Ta. In our tests it moved some heavy elements' by next to nothing, and Bi's in Bi₂Se₃ by over half.", "We haven't compared a gradient at Pb with measurement, so the known error doesn't cover it.", "The remaining notes are on the crystal's structure and ground state.", "In a wide-gap oxide of Ti, V, Nb, Ta, Mo or W, the gap in r²SCAN+rVV10 is typically 0 to 15% below the measured edge of absorption, by our tests.", "With spin–orbit coupling a gap in r²SCAN+rVV10 is usually too narrow, so it needn't be nearer the real one than the gap without."], "caution": "Some of these results are doubtful; see the notes after them.", "structure": {"cell": {"a": 5.807, "b": 6.291, "c": 8.853, "beta": 116.41}, "sites": [["Cs", "2e", 0.0958, 0.25, 0.4115], ["Pb", "2e", 0.3759, 0.25, 0.0729], ["Ta", "2e", 0.7484, 0.25, 0.7968], ["O", "2e", 0.9641, 0.25, 0.7007], ["O", "2e", 0.9595, 0.25, 0.0297], ["O", "4f", 0.4543, 0.5033, 0.2667]], "relaxed_in": "r²SCAN+rVV10", "starting_structure": "a calculated one from the Alexandria database"}, "values": {"sites": {"Cs": {"Vzz_1e21_V_per_m2": -9.61, "asymmetry": 0.7, "isotope": "133Cs", "quadrupole_coupling_size_MHz": 0.797, "highest_NQR_line_MHz": 0.162}, "Pb": {"Vzz_1e21_V_per_m2": -31.9, "asymmetry": 0.39}, "Ta": {"Vzz_1e21_V_per_m2": 10.8, "asymmetry": 0.42, "isotope": "181Ta", "quadrupole_coupling_size_MHz": 825, "highest_NQR_line_MHz": 173}, "O1": {"Vzz_1e21_V_per_m2": -1.66, "asymmetry": 0.89, "Vzz_axis": "towards a neighbouring Ta", "isotope": "17O", "quadrupole_coupling_size_MHz": 1.03, "highest_NQR_line_MHz": 0.277}, "O2": {"Vzz_1e21_V_per_m2": 3.33, "asymmetry": 0.12, "Vzz_axis": "at 71° to its shortest bond (to Ta)", "isotope": "17O", "quadrupole_coupling_size_MHz": 2.06, "highest_NQR_line_MHz": 0.617}, "O3": {"Vzz_1e21_V_per_m2": 4.04, "asymmetry": 0.41, "Vzz_axis": "at 61° to its shortest bond (to Ta)", "isotope": "17O", "quadrupole_coupling_size_MHz": 2.5, "highest_NQR_line_MHz": 0.727}}}, "ground_state": {"method": "r²SCAN+rVV10", "program": "dft", "energy_above_hull_meV_per_atom": 126, "magnetic_order": "none"}, "notes_on_the_results": {"notes": ["By Löwdin's projections, O1's p orbital along the axis of Vzz holds 1.59 electrons, and the two across it 1.62 each on average; O2's p orbital along the axis of Vzz holds 1.59 electrons, and the two across it 1.67 each on average; O3's p orbital along the axis of Vzz holds 1.56 electrons, and the two across it 1.68 each on average. These counts move charge from anions to cations, so they compare only between sites with like neighbours, and to about 0.03 electron. In our tests an imbalance of under 0.2 electron followed the gradient poorly.", "Where the asymmetry is near 1, Vzz's sign and axis say little.", "The remaining notes are on the crystal's structure and ground state.", "The crystal's relaxation moved far from the starting structure."]}, "run_times": {"this_property": ["r²SCAN+rVV10 single point with electric field gradients (14 atoms, 150 k-points): 12 s on 16 vCPUs (Intel Xeon).", "r²SCAN+rVV10 single point (14 atoms, 150 k-points): 17 s on 16 vCPUs (Intel Xeon).", "Together these used 7.7 vCPU-minutes."]}}